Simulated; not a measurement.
{"subject": "Si₃Ge with B on 2.08% of the Ge sites (2.5×10²⁰ cm⁻³)", "series": ["Dopants on 2.08% of the Ge sites of Si₃Ge (2.5×10²⁰ cm⁻³)", "B on Ge in Si₃Ge"], "host": {"name": "Si₃Ge", "space_group": "P-4m2", "conventional_vectors_ang": {"a": [0.0, -3.886, 0.0], "b": [3.886, 0.0, 0.0], "c": [0.0, 0.0, 5.493]}, "about": "Its lattice was relaxed beforehand in our DFT code, with r²SCAN. It's an ordered model of an alloy whose real crystals are usually disordered.", "conduction_edge_at": "M", "valence_edge_at": "Γ"}, "cell": {"about": "One neutral dopant in a periodic cell with the undoped lattice, so the dopants form an ordered array, all of them substitutional, with no pairs, clusters or compensating defects. It doesn't show whether so much can be dissolved, or how much of it would be active in a real sample. In particular, one neutral dopant can't form a negative DX centre by taking another's electron.", "formula": "Ge47Si144B", "nearest_dopants_apart_ang": 15.5, "vectors_ang": [[15.542, 0.0, 0.0], [0.0, 15.542, 0.0], [0.0, 0.0, 16.478]]}, "structure": {"method": "r²SCAN in VASP 6.6.1 (our patched build), on a k-mesh of 3×3×3, through Γ, with our own optimiser. PBEsol first relaxed 6 starts with no symmetry in a cell of 64 atoms: the dopant on its site, with its neighbours moved out or in, with a bond broken in either of two ways, and shaken. r²SCAN then relaxed the lowest few there, each with the symmetry that it nearly had, and the best once more with no symmetry and a bond stretched. The lowest, and up to three others that might be lower at this concentration, were then relaxed in this cell. A form with less symmetry is taken only if it's lower by about 0.03 eV. In r²SCAN, a dopant whose valence differs from the replaced atom's began with a moment, and unless one is given lost it, or was lower without it. A hybrid's own relaxation, which wasn't run, might trap a carrier that this leaves free.", "site": "Ge site, beside 4 Si", "point_group": "-42m", "keeps_the_site's_symmetry": true, "dopant's_move_ang": 0.0, "bonds_ang": ["Si 2.087", "Si 2.087", "Si 2.087", "Si 2.087"], "the_replaced_atom's_bonds_ang": ["Si 2.396", "Si 2.396", "Si 2.396", "Si 2.396"], "atoms_near_the_dopant_ang": ["B 0.000 0.000 0.000", "Si 0.000 1.693 1.221", "Si 1.693 0.000 -1.221", "Si 0.000 -1.693 1.221", "Si -1.693 0.000 -1.221", "Si 1.890 1.907 2.680", "Si 1.907 1.890 -2.680", "Si 1.890 -1.907 2.680", "Si 1.907 -1.890 -2.680", "Si -1.890 1.907 2.680", "Si -1.907 1.890 -2.680", "Si -1.890 -1.907 2.680", "Si -1.907 -1.890 -2.680", "Ge 0.000 3.807 0.018", "Ge 0.000 -3.807 0.018", "Ge 3.807 0.000 -0.018", "Ge -3.807 0.000 -0.018"]}, "lattice_strain": {"method": "r²SCAN in VASP 6.6.1 (our patched build): the doped cell's stress, less the undoped cell's and corrected for the plane waves' cutoff and the forces left on its atoms, over the host's stiffness. This is the strain that would free the cell, to first order, averaged over the dopant's orientations. It includes the free carriers' own effect. The bands below are at the undoped lattice, and the gap's further change is the undoped host's under this strain, in r²SCAN.", "known_error": "Against measured lattices, for 17 dopants in Si, Ge, diamond, GaAs, GaSb and two oxides, the median error in the strain over the dopants' density was 0.25 Å³, or 9%, with every sign right, which passed our check. In those oxides, Nb's in SrTiO₃ was 1% too large, and Sn's in In₂O₃ 37% too small. It has no layered host.", "mean_linear_strain_percent": -0.177, "by_axis_percent": {"across c": -0.189, "along c": -0.154}, "linear_strain_over_the_dopants'_density_ang3": -7.05, "gap's_further_change_eV": -0.013}, "bands": {"method": "Each method is a self-consistent run in VASP 6.6.1 (our patched build) on the structure above, with a Gaussian smearing of 0.08 eV and no spin–orbit coupling. Our own script unfolds its orbitals by projecting them on the host's Bloch states. A doped cell's band edge is where most of the weight of the host's edge state has gone, so the dopant's own states may lie in the gap beyond it. Where the dopant splits degenerate states, an edge or valley is the mean of those that fold onto one k-point of the cell. Changes are from the same cell with no dopant, and an edge's own shift is against the mean potential at the cores of the host's atoms beyond the dopant's neighbours. A share on an atom is that of the weight within all the atoms' spheres. Carriers count as free where over half of their orbital (or 35%, if that gives a whole number of them) lies on the host's few states nearest the edge, or nearly all on its nearest dozen, and the edge itself holds some. Two filled orbitals that share one such state evenly count as one. The plane waves reach 330 eV, with the PAW files B_GW, Ge_GW and Si_GW. The undoped host's Fermi surface for that many carriers comes from fine k-meshes of its primitive cell, in the same method, at 0 K, and gives the rigid bands' values. The unfolded band's shift and slope at 4 pairs of k-points then give the values with the dopant, and those with the same carriers in a uniform background in its place. Those points lie away from the array's Bragg planes, on HSE06's surface for the nearest of 0.5, 1, 2 or 3 carriers in the cell. An ordered array also slows an orbital just by mixing in the host's states that it folds nearby, as a random alloy wouldn't. So the slope is divided by that which the same mixture of up to 14 of the nearest would have in the rigid bands. The Fermi level and the edges keep the array's repulsion between those states, except among nearly level ones, whose mean is taken. The optical mass is ne²/ε₀ωp², with ωp unscreened, so a measured plasma edge lies lower by about √ε∞. It has no enhancement by phonons. None of these functionals has the carriers' dynamical screening, which narrows a real doped crystal's gap, and only the hybrid has part of their exchange. The array folds host states near the valence edge onto each other, and the dopant's self-consistent potential mixes them. The scattering potential is the root-mean-square matrix element between those that first become nearly level, about 0.08 eV from the edge and 0.40 Å⁻¹ apart, times the cell's volume. Where a second band is nearly level at the same wavevector, the mean includes the element with it too, which may be zero by symmetry. In the Born approximation the rate of scattering between them goes as its square. It isn't a mobility, and says nothing of scattering between other states. It's left out where the dopant mixes them strongly with further levels.", "known_error": "The masses missed our check against measured plasma energies: for 10 pairs of host and dopant, HSE06's median error was 32%, and the meta-GGAs' 19 to 34%. In HSE06, Mo in In₂O₃ got no mass, and counts as a miss. P in Ge was within 1%, Sn in In₂O₃ about 10% too light, C in GaAs 45% too heavy, and Nb in SrTiO₃ 65% too light. Two labs' masses for Al in ZnO themselves differ by a factor of 1.8. The rise of the absorption edge, or of the Fermi level over the valence edge, missed our check: for 10 donors in oxides and GaN, HSE06's was always above the measured one, by a median of 0.24 eV, or 82%, and the meta-GGAs' by 0.23 to 0.29 eV. It had the right order in 39 of the 41 pairs of one lab's samples that differ by over 0.05 eV. The gap's narrowing by carriers missed our check: for Si in β-Ga₂O₃ and Zn in GaAs, HSE06 gave only about 12% of that inferred from measurements, and the meta-GGAs about 5%. In our tests on F in ZnO and Al in Si, a cutoff of 620 eV with finer grids moved the meta-GGAs' change of gap, Fermi level and mass by at most 1%. For Al in 54 atoms of Si, a finer k-mesh moved HSE06's by 3%, 1% and under 1%. The array's shape matters. For 147 dopants in two shapes of cell, scaled to one concentration, r²SCAN's change of gap differed by a median of 0.012 eV (28% of it), and for one in ten by over 0.04 eV, or more than its own size. Between two shapes of cell, for 120 donors and acceptors in r²SCAN, the dopant's effect on the Fermi level differed by a median of 0.006 eV (2% of its depth), and for one in ten by over 0.04 eV (9%). Its effect on the mass differed by under 4% of the mass for nine in ten.", "r²SCAN, a meta-GGA": {"k_mesh": "3×3×3, through Γ", "spin": "It was run without spin.", "outcome": "Each dopant gives 1 free hole to the host's valence band, or 2.5×10²⁰ cm⁻³.", "undoped_gap_eV": 0.553, "gap_change_eV": 0.0, "conduction_edge": {"shift_eV": 0.025, "weight_kept_percent": 99, "on_the_dopant_percent": 0.2}, "valence_edge": {"shift_eV": 0.025, "weight_kept_percent": 99, "on_the_dopant_percent": 0.8}, "next_valleys": [{"band": "conduction", "at": "0.33 of the way from Γ to Z", "from_the_edge_when_undoped_eV": 0.189, "change_eV": -0.007}], "free_holes": {"with_the_dopant": {"fermi_level_below_the_valence_edge_eV": 0.145, "fermi_level_below_the_conduction_edge_eV": 0.697, "optical_mass_in_electron_masses": 0.313, "unscreened_plasma_energy_eV": 1.05}, "undoped_in_a_uniform_background": {"gap_change_eV": 0.005, "fermi_level_below_the_valence_edge_eV": 0.147, "optical_mass_in_electron_masses": 0.311, "unscreened_plasma_energy_eV": 1.06}, "undoped_with_rigid_bands": {"fermi_level_below_the_valence_edge_eV": 0.147, "optical_mass_in_electron_masses": 0.311, "optical_mass_by_axis": {"across c": 0.312, "along c": 0.308}, "unscreened_plasma_energy_eV": 1.06, "states_at_the_fermi_level_per_eV_cm3": 2.9e+21}, "rigid_bands'_change_with_spin_orbit_coupling": {"fermi_level's_depth_eV": 0.035, "optical_mass_percent": 12}}, "band_at_the_fermi_surface": {"slope_over_the_undoped_band's": 0.99, "at_each_pair_of_k_points": [0.99, 0.99, 0.99, 0.99], "with_only_the_seven_nearest_put_down_to_the_array": 0.99, "with_the_array's_own_slowing": 0.99, "weight_kept_percent": 99, "on_the_dopant_percent": 0.8, "mostly_in_its_shell": "p", "on_the_replaced_atom_when_undoped_percent": 0.7}, "scattering_potential_for_holes_eV_ang3": 53.0}, "TASK, a meta-GGA made for band gaps": {"k_mesh": "3×3×3, through Γ", "spin": "It was run without spin.", "outcome": "Each dopant gives 1 free hole to the host's valence band, or 2.5×10²⁰ cm⁻³.", "undoped_gap_eV": 0.756, "gap_change_eV": -0.002, "conduction_edge": {"shift_eV": 0.027, "weight_kept_percent": 99, "on_the_dopant_percent": 0.2}, "valence_edge": {"shift_eV": 0.029, "weight_kept_percent": 99, "on_the_dopant_percent": 0.9}, "next_valleys": [{"band": "conduction", "at": "0.33 of the way from Γ to Z", "from_the_edge_when_undoped_eV": 0.254, "change_eV": -0.008}], "free_holes": {"with_the_dopant": {"fermi_level_below_the_valence_edge_eV": 0.162, "fermi_level_below_the_conduction_edge_eV": 0.916, "optical_mass_in_electron_masses": 0.282, "unscreened_plasma_energy_eV": 1.11}, "undoped_in_a_uniform_background": {"gap_change_eV": 0.006, "fermi_level_below_the_valence_edge_eV": 0.164, "optical_mass_in_electron_masses": 0.281, "unscreened_plasma_energy_eV": 1.11}, "undoped_with_rigid_bands": {"fermi_level_below_the_valence_edge_eV": 0.164, "optical_mass_in_electron_masses": 0.281, "optical_mass_by_axis": {"across c": 0.282, "along c": 0.279}, "unscreened_plasma_energy_eV": 1.11, "states_at_the_fermi_level_per_eV_cm3": 2.6e+21}}, "band_at_the_fermi_surface": {"slope_over_the_undoped_band's": 0.99, "at_each_pair_of_k_points": [1.0, 0.99, 0.99, 0.99], "with_only_the_seven_nearest_put_down_to_the_array": 0.99, "with_the_array's_own_slowing": 0.99, "weight_kept_percent": 99, "on_the_dopant_percent": 0.8, "mostly_in_its_shell": "p", "on_the_replaced_atom_when_undoped_percent": 0.7}, "scattering_potential_for_holes_eV_ang3": 65.0}, "LAK, a meta-GGA made for gaps and bonding": {"k_mesh": "3×3×3, through Γ", "spin": "It was run without spin.", "outcome": "Each dopant gives 1 free hole to the host's valence band, or 2.5×10²⁰ cm⁻³.", "undoped_gap_eV": 0.929, "gap_change_eV": -0.002, "conduction_edge": {"shift_eV": 0.025, "weight_kept_percent": 99, "on_the_dopant_percent": 0.2}, "valence_edge": {"shift_eV": 0.028, "weight_kept_percent": 99, "on_the_dopant_percent": 0.9}, "next_valleys": [{"band": "conduction", "at": "0.33 of the way from Γ to Z", "from_the_edge_when_undoped_eV": 0.156, "change_eV": -0.005}], "free_holes": {"with_the_dopant": {"fermi_level_below_the_valence_edge_eV": 0.14, "fermi_level_below_the_conduction_edge_eV": 1.067, "optical_mass_in_electron_masses": 0.327, "unscreened_plasma_energy_eV": 1.03}, "undoped_in_a_uniform_background": {"gap_change_eV": 0.005, "fermi_level_below_the_valence_edge_eV": 0.143, "optical_mass_in_electron_masses": 0.325, "unscreened_plasma_energy_eV": 1.03}, "undoped_with_rigid_bands": {"fermi_level_below_the_valence_edge_eV": 0.143, "optical_mass_in_electron_masses": 0.324, "optical_mass_by_axis": {"across c": 0.325, "along c": 0.324}, "unscreened_plasma_energy_eV": 1.03, "states_at_the_fermi_level_per_eV_cm3": 2.9e+21}}, "band_at_the_fermi_surface": {"slope_over_the_undoped_band's": 0.99, "at_each_pair_of_k_points": [0.99, 0.99, 0.99, 0.99], "with_only_the_seven_nearest_put_down_to_the_array": 0.99, "with_the_array's_own_slowing": 0.99, "weight_kept_percent": 99, "on_the_dopant_percent": 0.8, "mostly_in_its_shell": "p", "on_the_replaced_atom_when_undoped_percent": 0.7}, "scattering_potential_for_holes_eV_ang3": 62.0}, "no_result": {"HSE06": "It wasn't run in this cell."}, "agreement": "The methods agree on the number of free carriers. At the undoped lattice the gap changes by no more than 0.01 eV in r²SCAN, TASK and LAK. Against the rigid bands', the optical mass changes by no more than 8% in r²SCAN, TASK and LAK."}, "run_times": ["PBEsol relaxation of a doped cell in VASP, 6 runs (64 atoms): 268 to 491 s each on 8 vCPUs (AMD EPYC).", "r²SCAN relaxation of a doped cell in VASP (64 atoms): 919 s on 16 vCPUs (AMD EPYC).", "r²SCAN relaxation of a doped cell in VASP, 3 runs (64 to 192 atoms): 1,212 to 2,443 s each on 32 vCPUs (AMD EPYC, Intel Xeon).", "r²SCAN bands of the doped cell in VASP (192 atoms): 2,233 s on 32 vCPUs (AMD EPYC).", "r²SCAN bands of the undoped cell in VASP (192 atoms): 2,748 s on 32 vCPUs (AMD EPYC).", "r²SCAN bands of the undoped cell with carriers in a uniform background in VASP (192 atoms): 2,276 s on 32 vCPUs (AMD EPYC).", "TASK bands of the doped cell in VASP (192 atoms): 1,650 s on 32 vCPUs (AMD EPYC).", "TASK bands of the undoped cell in VASP (192 atoms): 1,279 s on 32 vCPUs (AMD EPYC).", "TASK bands of the undoped cell with carriers in a uniform background in VASP (192 atoms): 2,260 s on 32 vCPUs (Intel Xeon).", "LAK bands of the doped cell in VASP (192 atoms): 1,693 s on 32 vCPUs (AMD EPYC).", "LAK bands of the undoped cell in VASP (192 atoms): 1,451 s on 32 vCPUs (AMD EPYC).", "LAK bands of the undoped cell with carriers in a uniform background in VASP (192 atoms): 2,522 s on 32 vCPUs (AMD EPYC).", "r²SCAN stress of the doped cell in VASP (192 atoms): 3,096 s on 32 vCPUs (AMD EPYC).", "r²SCAN stress of the undoped cell in VASP (192 atoms): 2,603 s on 32 vCPUs (AMD EPYC)."]}